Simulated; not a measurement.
{"subject": "A step of wet etching: the Si–H bond of SiH(SiH₃)₂–H, attacked in water by Cl₂, as an oxidant, with 3 further water molecules", "context": "The cluster is a free molecule that stands for one site of silicon, with no lattice to hold it. The etchant is met in HCl with an oxidant. Clusters and etchants are crossed systematically, so this needn't be a workable etch, and one step's rate isn't a film's etch rate.", "cluster_smiles": "[SiH3][SiH:1]([SiH3])[H:2]", "etchant_smiles": "[Cl:3][Cl:4]", "numbered_atoms": "1 is the centre, 2 leaves it, and 3 or an atom like it attacks, and parts from 4. Protons on N, O, S and halogens are free to move, so the names are of the starting forms.", "total_charge": 0, "method": {"search": "A learned potential (OrbMol-v2), with a correction for the solvent that we fitted to DFT, searched at random for the complexes, intermediates and saddles, with protons passing directly or by way of the other molecules. It kept only paths on which the named etchant breaks the named bond, though a water may bind the centre too, and which leave the cluster's other bonds whole. So an attack by another of the molecules, on another bond or on a capping group may be faster. Most of that search ran on a quicker network that we taught to copy the potential, which then refined the lowest. All structures are closed shells, so no path by way of radicals, or of the solid's own electrons and holes, was searched.", "structures_and_vibrations": "B3LYP-D4 in PySCF, in a C-PCM continuum of water with SMD's radii (but at least 2 Å for metals), then converged the lowest candidates, followed each saddle downhill to both its ends by relaxations in short steps, and gave the vibrations, by differences of its forces. Its basis is def2-SVP on H to F, and def2-TZVP on heavier atoms without the main groups' f functions, with diffuse functions on N, chalcogens and halogens. Every structure, vibration and energy here is from DFT or beyond. ", "energies": "Final energies are single points by PySCF, in the def2-TZVPD basis with density fitting, in SMD's continuum of water at 25 °C, with SMD18's radii for Br and I and at least 2 Å for each metal. Elements past Kr have def2's scalar-relativistic core potentials, and there is no other relativity, no spin–orbit coupling and no counterpoise correction. The second continuum is C-PCM, with 1.2 times the van der Waals radii (1.32 Å for H, and at least 2.4 Å for metals) and no surface tensions. The values in a vacuum are on the same structures. There most ions with two or more negative charges don't bind their last electrons, which only the basis holds in. CCSD(T) is a composite estimate of its basis limit in a vacuum, with ωB97M-V's solvation energy added: Hartree–Fock in quadruple zeta, MP2's correlation extrapolated from triple and quadruple zeta (both by PySCF), and Psi4's DLPNO-CCSD(T) less its local MP2 in triple zeta, with its normal cut-offs, but for a tight one on pairs and looser ones on triples. The bases are jun-cc-pV(n+d)Z for H, B to F and Al to Cl, cc-pwCVnZ for the d block, and aug-cc-pwCVnZ less its highest diffuse shell for the heavier p block, with core potentials from Cu on. The d block's outer cores and the heavier p block's d shells are correlated, and other cores are frozen. On 14 small reactions of ours, the local approximation was 0.014 eV (0.6% of their mean size) from canonical CCSD(T) on average, and at most 0.04 eV (3%), and bound every complex a little too weakly.", "charges_and_bond_orders": "Charges, Wiberg's bond orders (both in intrinsic atomic orbitals) and frontier levels are ωB97M-V's in SMD. Atoms are numbered by their lines in that point's own structure, and angles are in degrees.", "free_energies": "A free energy adds to each method's energy the zero-point and thermal terms of a rigid rotor and harmonic oscillator, with Grimme's free-rotor entropy for soft modes, at 1 mol/L. Each state is the lowest arrangement that was found for it, with no symmetry number or entropy of conformers, so values are for one bond. Changes of conformer and of hydrogen bonds, the moves of protons away from an intermediate's centre or within the reactants' and products' complexes, and a metal's uptake of water are all taken to be fast.", "barriers_and_rates": "The barrier is the largest rise in free energy along the path, from the separate reactants, their complex, or any intermediate that is reached before that rise's top. B3LYP-D4, with estimated thermal terms, judges which minima off the path are so reached. But where such a minimum seemed deep enough to raise the barrier, and its way in lay within about 30 kJ/mol of that top, ωB97M-V at 25 °C settles it for all methods. Every method's barrier is along the path that is lowest by ωB97M-V, which needn't be its own lowest. Rates are Eyring's, with no tunnelling or recrossing. The continuum is that of pure water at 25 °C at every temperature, which is a rough stand-in for a hot or concentrated bath, and its own entropy is counted in the energy. Bringing molecules together costs a gas's entropy here, so a barrier from the separate reactants probably grows too fast with temperature, by roughly 15 kJ/mol in 100 K, and these rates give no reliable activation energy."}, "known_errors": "These calculations missed their check against measurements, in every method. On 31 measured rates of molecules in water, ωB97M-V's barriers are 13 kJ/mol (17%) off on average, which is over a hundredfold in rate. It orders 49 of 53 clearly different pairs of molecules' rates rightly, but its differences are about as far off as the measured ones are large. Against 19 etch rates of Si, Ge and their compounds, each taken as one site's barrier, it's 27 kJ/mol (30%) off, and orders only 16 of 21 clear pairs rightly, so it doesn't predict selectivities. Its 22 activation energies are 30 kJ/mol (51%) too low on average. No molecule tested an oxidation, fluoride's attack on Si, or any bond of Si or Ge but Si–O, and nothing tested HfO₂, ZrO₂, a low-k film or any III–V compound but AlN. For Si–Si and Si–H bonds, ωB97M-V's barriers are 4 kJ/mol (5%) off on average against five etch rates of silicon, in baths with no oxidant. The products' complex is the lowest oxidised form that was found, which may lie further steps beyond the last saddle. In our own tests, three new searches in place of the one, with an earlier and less thorough way of following them up, moved 102 barriers by 4 kJ/mol (6%) on average, 13 of them by over 10, and by at most 26. Converging and vibrating the structures again in a triple-zeta basis on every atom moved 21 smaller cases' barriers by 1.2 kJ/mol (1.4%) on average, and by at most 4. The forces leave out the grid's response. Adding it, on a finer grid, moved 34 structures' free energies by 0.3 kJ/mol on average (0.4% of a typical barrier), and by at most 3.", "separate_reactants": {"about": "The zero of every level is the cluster alone at 1 mol/L, and the etchant together with its waters at 1 mol/L, each in the continuum.", "cluster": {"centre": "Si2", "centre's_charge": 0.2, "centre's_neighbours": [{"atoms": "Si2–H7", "group": "H, which leaves", "length_ang": 1.489, "bond_order": 0.96, "charge": -0.11}, {"atoms": "Si2–Si1", "group": "SiH₃", "length_ang": 2.347, "bond_order": 1.01, "charge": 0.4, "angle_from_the_leaving_atom": 110}, {"atoms": "Si2–Si3", "group": "SiH₃", "length_ang": 2.348, "bond_order": 1.01, "charge": 0.4, "angle_from_the_leaving_atom": 110}, {"atoms": "Si2–H8", "group": "H", "length_ang": 1.489, "bond_order": 0.96, "charge": -0.11, "angle_from_the_leaving_atom": 108}], "highest_filled_eV": -9.796, "lowest_empty_eV": 1.121}, "etchant_with_its_waters": {"molecules": "Cl₂ + 3 H₂O", "highest_filled_eV": -10.722, "imaginary_modes_counted_as_real_per_cm": ["30i"]}}, "mechanism": "oxidation in one step", "lowest_path_found": [{"point": "the reactants' complex", "molecules": "Si₃H₈ + Cl₂ + 3 H₂O", "free_energy_at_25_C_kJ_per_mol": {"ωB97M-V": 28.8, "PBE0-D3(BJ)": 27.3, "r²SCAN-D4": 29.9, "LC-ωPBE-D3(BJ)": 27.0, "CCSD(T)": 31.3, "ωB97M-V in C-PCM": 35.3}, "energy_without_thermal_terms_by_ωB97M-V_kJ_per_mol": -23.4, "centre": "Si2", "centre's_charge": 0.19, "centre's_neighbours": [{"atoms": "Si2–H4", "group": "H, which leaves", "length_ang": 1.488, "bond_order": 0.96, "charge": -0.12}, {"atoms": "Si2–Si1", "group": "SiH₃", "length_ang": 2.348, "bond_order": 1.01, "charge": 0.4, "angle_from_the_leaving_atom": 110}, {"atoms": "Si2–Si3", "group": "SiH₃", "length_ang": 2.347, "bond_order": 1.01, "charge": 0.4, "angle_from_the_leaving_atom": 110}, {"atoms": "Si2–H13", "group": "H", "length_ang": 1.49, "bond_order": 0.96, "charge": -0.11, "angle_from_the_leaving_atom": 107}], "imaginary_modes_counted_as_real_per_cm": ["36i"]}, {"point": "saddle 1", "what": "Between the two ends of its descents, Si2–O8 forms, H4–Cl5 forms, Si2–H4 breaks, Cl5–Cl6 breaks, H20 moves from O8 to O9 and H21 moves from O9 to O7.", "unstable_mode_per_cm": "61i", "that_mode_mostly_changes": ["Si2–O8", "H4–Cl5"], "free_energy_at_25_C_kJ_per_mol": {"ωB97M-V": 52.8, "PBE0-D3(BJ)": 44.3, "r²SCAN-D4": 43.5, "LC-ωPBE-D3(BJ)": 54.2, "CCSD(T)": 54.4, "ωB97M-V in C-PCM": 58.9}, "energy_without_thermal_terms_by_ωB97M-V_kJ_per_mol": 0.9, "centre": "Si2", "centre's_charge": 0.25, "centre's_neighbours": [{"atoms": "Si2–H4", "group": "H, which leaves", "length_ang": 1.544, "bond_order": 0.78, "charge": -0.15}, {"atoms": "Si2–Si1", "group": "SiH₃", "length_ang": 2.345, "bond_order": 1.0, "charge": 0.4, "angle_from_the_leaving_atom": 102}, {"atoms": "Si2–Si3", "group": "SiH₃", "length_ang": 2.348, "bond_order": 0.98, "charge": 0.43, "angle_from_the_leaving_atom": 103}, {"atoms": "Si2–O8", "group": "OH₂", "length_ang": 2.821, "bond_order": 0.06, "charge": -0.8, "hydrogen_bonds_accepted": 0, "angle_from_the_leaving_atom": 173}, {"atoms": "Si2–H13", "group": "H", "length_ang": 1.48, "bond_order": 0.96, "charge": -0.1, "angle_from_the_leaving_atom": 103}], "other_changing_bonds": [{"atoms": "H4–Cl5", "length_ang": 1.957, "bond_order": 0.1}, {"atoms": "Cl5–Cl6", "length_ang": 2.123, "bond_order": 0.85}]}, {"point": "the products' complex", "molecules": "Si₃H₇Cl + Cl⁻ + H₃O⁺ + 2 H₂O", "free_energy_at_25_C_kJ_per_mol": {"ωB97M-V": -291.0, "PBE0-D3(BJ)": -291.1, "r²SCAN-D4": -283.0, "LC-ωPBE-D3(BJ)": -302.9, "CCSD(T)": -280.0, "ωB97M-V in C-PCM": -278.1}, "energy_without_thermal_terms_by_ωB97M-V_kJ_per_mol": -364.1, "centre": "Si2", "centre's_charge": 0.4, "centre's_neighbours": [{"atoms": "Si2–H4", "group": "H(O), which leaves", "length_ang": 3.897, "bond_order": 0, "charge": 0.42}, {"atoms": "Si2–Si1", "group": "SiH₃", "length_ang": 2.346, "bond_order": 0.98, "charge": 0.41}, {"atoms": "Si2–Si3", "group": "SiH₃", "length_ang": 2.346, "bond_order": 0.98, "charge": 0.41}, {"atoms": "Si2–Cl6", "group": "Cl", "length_ang": 2.166, "bond_order": 0.74, "charge": -0.44, "hydrogen_bonds_accepted": 0}, {"atoms": "Si2–H13", "group": "H", "length_ang": 1.478, "bond_order": 0.93, "charge": -0.12}]}], "barrier": {"at_25_C_kJ_per_mol": {"ωB97M-V": 52.8, "PBE0-D3(BJ)": 44.3, "r²SCAN-D4": 43.5, "LC-ωPBE-D3(BJ)": 54.2, "CCSD(T)": 54.4, "ωB97M-V in C-PCM": 58.9}, "range_over_the_methods_kJ_per_mol": 15.4, "that_range_as_percent_of_ωB97M-V's_barrier": 29, "by_ωB97M-V_it_runs": "from the separate reactants to saddle 1", "its_parts_by_ωB97M-V_kJ_per_mol": {"energy_in_a_vacuum": 0.0, "the_continuum": 0.9, "zero_point_energy": 3.2, "thermal_enthalpy": 1.7, "minus_T_times_entropy": 47.0}, "the_same_rise_by_the_structures'_B3LYP-D4_kJ_per_mol": 50.0}, "rates": [{"celsius": 25, "barrier_by_ωB97M-V_kJ_per_mol": 52.8, "log10_of_the_rate_per_second_with_1_mol_per_L_of_etchant": {"ωB97M-V": 3.5, "PBE0-D3(BJ)": 5.0, "r²SCAN-D4": 5.2, "LC-ωPBE-D3(BJ)": 3.3, "CCSD(T)": 3.3, "ωB97M-V in C-PCM": 2.5}, "log10_of_the_dilute_rate_constant_from_the_separate_reactants_by_ωB97M-V_L_per_mol_s": 3.5}, {"celsius": 80, "barrier_by_ωB97M-V_kJ_per_mol": 62.0, "log10_of_the_rate_per_second_with_1_mol_per_L_of_etchant": {"ωB97M-V": 3.7, "PBE0-D3(BJ)": 5.0, "r²SCAN-D4": 5.1, "LC-ωPBE-D3(BJ)": 3.5, "CCSD(T)": 3.5, "ωB97M-V in C-PCM": 2.8}}], "net_reaction": {"about": "That bond's reaction with the neutral reagent, between separate molecules in the continuum with no explicit water, each at 1 mol/L but for water, which is pure. The path's own products may differ from these, as by taking up water. Against eight measured equilibria, ωB97M-V's net reactions are 28 kJ/mol (109%) too favourable for the four in which HF replaces a borate's OH, and 6 (47%) off on average for the rest.", "smiles": "ClCl + [SiH3][SiH2][SiH3] >> Cl + [SiH3][SiH]([SiH3])Cl", "free_energy_at_25_C_kJ_per_mol": {"ωB97M-V": -268.5, "PBE0-D3(BJ)": -267.1, "r²SCAN-D4": -269.3, "LC-ωPBE-D3(BJ)": -276.9, "CCSD(T)": -270.3, "ωB97M-V in C-PCM": -268.1}, "energy_without_thermal_terms_by_ωB97M-V_kJ_per_mol": -272.0}, "starts_in_the_search": 8645, "series": ["Si–H, with H or SiH₃ on the centre, in which what changes is the number of SiH₃ groups on the centre", "MH–H with two M′H₃ groups, in which what changes is the elements M and M′", "SiH(SiH₃)₂–H with each etchant"], "structures_ang": {"the separate cluster": ["Si 0.111 -1.782 0.814", "Si -0.860 0.305 0.353", "Si 0.521 1.559 -1.073", "H 0.327 -2.533 -0.451", "H 1.427 -1.596 1.481", "H -0.759 -2.597 1.703", "H -2.189 0.105 -0.289", "H -1.071 1.049 1.626", "H -0.070 2.893 -1.359", "H 0.709 0.839 -2.360", "H 1.854 1.757 -0.445"], "the reactants' complex": ["Si -1.679 -2.780 1.092", "Si -1.777 -1.008 -0.446", "Si -1.590 1.062 0.644", "H -0.704 -1.149 -1.466", "Cl 2.113 -1.272 0.358", "Cl 1.756 -3.069 -0.633", "O 2.560 0.828 1.537", "O 1.955 2.619 -0.393", "O 0.908 1.231 -2.523", "H -1.659 -4.095 0.400", "H -0.472 -2.671 1.950", "H -2.880 -2.730 1.968", "H -3.084 -1.061 -1.160", "H -2.774 1.268 1.521", "H -1.529 2.182 -0.332", "H -0.371 1.099 1.490", "H 2.746 3.066 -0.730", "H 1.823 0.878 2.167", "H 1.582 2.134 -1.169", "H 2.340 1.502 0.839", "H 0.647 0.331 -2.270", "H 0.087 1.636 -2.845"], "saddle 1": ["Si -0.965 0.625 1.416", "Si 1.032 -0.086 0.413", "Si 2.818 1.438 0.447", "H 1.501 -1.203 1.371", "Cl 0.667 -2.873 1.960", "Cl -0.130 -4.703 2.685", "O -1.832 -2.153 -1.365", "O 0.397 1.804 -1.583", "O -1.926 0.485 -2.237", "H -2.044 -0.370 1.186", "H -1.404 1.947 0.906", "H -0.733 0.735 2.881", "H 0.866 -0.812 -0.866", "H 2.302 2.819 0.619", "H 3.584 1.355 -0.823", "H 3.738 1.137 1.575", "H -2.049 -2.169 -0.420", "H -0.908 -2.448 -1.402", "H 0.136 2.663 -1.217", "H -0.454 1.371 -1.838", "H -1.903 -0.447 -1.910", "H -2.693 0.883 -1.800"], "the products' complex": ["Si 0.563 -0.282 2.858", "Si -0.474 -1.233 0.981", "Si 0.763 -2.844 -0.194", "H -0.574 2.663 0.985", "Cl 1.830 0.354 -0.213", "Cl -2.162 -2.326 1.787", "O -0.098 2.772 0.145", "O -0.003 0.339 -2.727", "O -1.487 2.165 -1.856", "H 1.975 -0.728 2.967", "H 0.516 1.201 2.804", "H -0.150 -0.717 4.092", "H -1.158 -0.251 0.114", "H 0.807 -2.536 -1.646", "H 2.147 -2.937 0.335", "H 0.121 -4.179 -0.030", "H 0.574 2.044 0.131", "H -0.956 2.475 -1.000", "H 0.638 0.248 -1.977", "H -0.448 -0.522 -2.791", "H -0.914 1.387 -2.279", "H -1.511 2.906 -2.487"]}, "run_times": ["search by a learned potential (OrbMol-v2) plus a model of solvation, 4 runs (11 to 22 atoms): 46 to 1,036 s each on 16 vCPUs (AMD EPYC, Intel Xeon).", "convergence of saddles, with the descents to their ends, by B3LYP-D4 in C-PCM water, in PySCF (22 atoms): 945 s on 8 vCPUs (AMD EPYC).", "relaxation of the lowest candidates by B3LYP-D4 in C-PCM water, in PySCF, 2 runs (22 atoms): 292 to 533 s each on 8 vCPUs (AMD EPYC, Intel Xeon).", "vibrations by B3LYP-D4 in C-PCM water, in PySCF, 3 runs (22 atoms): 404 to 524 s each on 16 vCPUs (AMD EPYC).", "relaxation of the lowest candidates by B3LYP-D4 in C-PCM water, in PySCF, 5 runs (2 to 11 atoms): 12 to 129 s each on 4 vCPUs (AMD EPYC, Intel Xeon).", "vibrations by B3LYP-D4 in C-PCM water, in PySCF, 5 runs (2 to 11 atoms): 7 to 206 s each on 4 vCPUs (AMD EPYC).", "search by a learned potential (OrbMol-v2) plus a model of solvation, 2 runs (2 atoms): 9 to 12 s each on 4 vCPUs (AMD EPYC).", "def2-TZVPD single points in PySCF, in four functionals in SMD water, and in ωB97M-V also in C-PCM and a vacuum, 8 runs (2 to 22 atoms): 9 to 656 s each on 4 vCPUs (AMD EPYC, Intel Xeon)."]}